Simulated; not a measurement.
{"formula": "C8H20AlN3", "space_group": "P-1", "property": "band gap", "method": {"name": "HSE06, without phonons or spin–orbit coupling, but for the values that name the coupling", "program": "dft", "known_error": "In our tests on crystals of molecules or rare-gas atoms, HSE06's gap was 2 to 4.6 eV narrower than our G₀W₀'s and 3.8 narrower than one measured band gap, though 0.3 above one edge of absorption."}, "notes": ["Coordinates of k are in the reciprocal axes of the conventional cell."], "values": {"band_gap_eV": 5.51, "gap_type": "indirect", "valence_top_at": "zone-boundary point k = (0, 0.5, 0.5)", "conduction_bottom_at": "Γ", "least_direct_gap_eV": 5.57, "least_direct_gap_at": "Γ", "band_gap_with_spin_orbit_eV": 5.51}, "structure": {"cell": {"a": 6.503, "b": 8.953, "c": 9.583, "alpha": 78.19, "beta": 73.26, "gamma": 74.94}, "sites": [["N", "2i", 0.0029, 0.4279, 0.3321], ["N", "2i", 0.0352, 0.3064, 0.1126], ["N", "2i", 0.1251, 0.1505, 0.3342], ["H", "2i", 0.0556, 0.8034, 0.2058], ["H", "2i", 0.114, 0.2719, 0.5015], ["H", "2i", 0.1289, 0.0597, 0.8861], ["H", "2i", 0.1876, 0.8036, 0.9296], ["H", "2i", 0.2024, 0.4681, 0.128], ["H", "2i", 0.174, 0.0644, 0.1385], ["H", "2i", 0.2116, 0.5531, 0.4617], ["H", "2i", 0.2274, 0.1511, 0.7083], ["H", "2i", 0.2298, 0.7875, 0.7413], ["H", "2i", 0.2105, 0.9944, 0.5127], ["H", "2i", 0.2431, 0.9083, 0.3553], ["H", "2i", 0.3051, 0.6452, 0.5721], ["H", "2i", 0.3067, 0.6198, 0.8664], ["H", "2i", 0.319, 0.4409, 0.609], ["H", "2i", 0.3204, 0.3057, 0.3359], ["H", "2i", 0.3531, 0.1894, 0.1301], ["H", "2i", 0.4384, 0.0146, 0.3576], ["H", "2i", 0.4346, 0.7916, 0.1175], ["H", "2i", 0.4402, 0.6178, 0.2412], ["H", "2i", 0.5165, 0.387, 0.9469], ["Al", "2i", 0.162, 0.3413, 0.8923], ["C", "2i", 0.0319, 0.4531, 0.1742], ["C", "2i", 0.1087, 0.1713, 0.8136], ["C", "2i", 0.1489, 0.2894, 0.3814], ["C", "2i", 0.1866, 0.7284, 0.8537], ["C", "2i", 0.1843, 0.1697, 0.175], ["C", "2i", 0.2198, 0.5534, 0.574], ["C", "2i", 0.2624, 0.0101, 0.3927], ["C", "2i", 0.4789, 0.3312, 0.8685]], "relaxed_in": "r²SCAN+rVV10", "starting_structure": "a measured one from the Crystallography Open Database"}, "ground_state": {"method": "r²SCAN+rVV10", "program": "dft", "energy_above_hull_meV_per_atom": 210, "band_gap_eV": 4.47, "magnetic_order": "none"}, "notes_on_the_results": {"notes": ["Spin–orbit coupling doesn't change the gap in r²SCAN on this structure, and so is taken not to change HSE06's.", "The remaining notes are on the crystal's structure and ground state.", "Its volume ends 5% smaller than in the measured structure from which it began. The calculation leaves out thermal and zero-point expansion."]}, "run_times": {"this_property": ["HSE06 single point with band energies (64 atoms, 12 k-points, bands at 6 k-points): 23 s on 16 vCPUs (AMD EPYC).", "r²SCAN single point, 2 runs (64 atoms): 6 s (18 k-points) and 17 s (96 k-points) on 16 vCPUs (AMD EPYC).", "r²SCAN single point with band energies, 2 runs (64 atoms, 18 k-points): 10 s (bands at 29 k-points) and 21 s (bands at 90 k-points) on 16 vCPUs.", "r²SCAN+SOC single point with band energies (64 atoms, 18 k-points, with a search for the band edges over many further k-points): 13 s on 16 vCPUs (AMD EPYC).", "Together these used 24 vCPU-minutes.", "Of these, the runs added for a study of the band edges with spin–orbit coupling (methods run: r²SCAN, r²SCAN+SOC) used 18 vCPU-minutes.", "A calculation may also rest on runs that weren't added for it."]}}